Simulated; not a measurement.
{"reaction": "Ge(SiH3)4 → Ge(SiH3)3 + SiH3", "what": "Loss of SiH3 from tetrakis(silyl)germane as a radical, in the gas", "ligands": {"SiH3": "silyl"}, "about": "Each species is calculated as one uncharged molecule in vacuum, in its lowest form found, whatever its form in a real solid, liquid or vapour. Molecules are chosen to fill series, and some have never been made.", "series": ["Loss of SiH3 from M(SiH3)4 as a radical, in the gas", "Loss of X from GeX4 as a radical, in the gas", "Loss of SiH3 from Ge(SiH3)Z3 as a radical, in the gas"], "method": {"program": "The DFT code, in Gaussian basis sets, with all electrons and scalar relativity (X2C).", "structures": "Shapes, conformers and spins were searched with the learned potential OrbMol-v2. The lowest few of each spin were then relaxed in PBE0-D3(BJ), which also gave the harmonic vibrations. That used x2c-TZVPPall on C and H, and the energies' basis on other atoms.", "energies": "Single points on those structures, each with a search for lower electronic states, in x2c-TZVPPall (quadruple zeta from K on) with added diffuse functions, and with no counterpoise correction. Open shells are unrestricted, and so is a singlet where that lowers it. Each species has the spin that is lowest in ωB97M-V, which is the main method. ωB97M(2) is a double hybrid.", "CCSD(T)": "On restricted Hartree–Fock orbitals, in x2c-TZVPPall, plus MP2's change on going to x2c-QZVPPall with added diffuse functions. Hf to Hg instead have cc-pwCVTZ-PP and cc-pwCVQZ-PP, with core potentials. The valence is correlated, with any shells just under it, and the rest is frozen. It isn't extrapolated to a complete basis.", "thermal_terms": "An ideal gas at 1 bar, of rigid rotors with PBE0-D3(BJ)'s unscaled harmonic vibrations. The entropy of modes under about 100 cm⁻¹ is damped by Grimme's formula. Only one conformer counts, so entropies and free energies of floppy molecules are rough. All the methods share these terms, and the spin–orbit shift.", "charges_and_bond_orders": "Intrinsic charges and spin populations come from the DFT code's own form of intrinsic atomic orbitals, and bond orders are Wiberg–Mayer indices in similar orbitals.", "spin_orbit_coupling": "Only degenerate radicals' first-order lowering is counted, from their PBE0 orbitals, or for a free atom from the DFT code's built-in PBE atom."}, "check_against_measurements": "On 36 measured main-group bond enthalpies (nearly all to H, halogens or alkyls, and none of them to Ga or In), ωB97M-V is off by a mean of 10 kJ/mol (3.1%), and passes the marks that were set beforehand. Its changes between like molecules are 18% off, and 40 of the 40 clear ones have the right sign. The other methods' mean errors are PBE0-D3(BJ) 4.7% on 39, r²SCAN-D4 5.4% on 39, ωB97M(2) 3.3%, CCSD(T) 3.3% on 38. Cases that the two ωB97M functionals were probably fitted to don't count for those.", "check_of_the_search": "Of 139 random reactions that were searched again, with 2.5 times the effort and other random starts, 0 of 263 species and 2 of 32 saddles came out over 4 kJ/mol lower. The largest fall in a barrier was 41 kJ/mol (13%). The reaction enthalpies moved by a mean of 0.1 kJ/mol (0.04%). That leaves out 1 whose repeat hadn't ended.", "products_less_reactants": {"enthalpy_at_298_K_kJ_per_mol": {"ωB97M-V": 290.3, "PBE0-D3(BJ)": 285.0, "r²SCAN-D4": 271.3, "ωB97M(2)": 295.9, "CCSD(T)": 291.2}, "agreement": "The 5 values agree on its sign. They span 25 kJ/mol, or 8% of ωB97M-V's.", "its_parts_kJ_per_mol": {"ωB97M-V electronic energy": 299.5, "spin–orbit shift": 0.0, "PBE0-D3(BJ) zero-point energy": -11.3, "heating to 298 K": 2.1}, "PBE0-D3(BJ)_entropy_at_298_K_J_per_mol_K": 176, "ωB97M-V_Gibbs_energy_at_1_bar_kJ_per_mol": {"298 K": 238, "500 K": 201, "700 K": 164}, "D3(BJ)_dispersion's_part_of_PBE0's_value_kJ_per_mol": 12.9}, "the_broken_bond_in_PBE0-D3(BJ)": {"ligand": "SiH3", "distances_Å": {"Ge–Si": 2.371}, "bond_order": 0.98, "relaxed_force_constant_N_per_m": 154, "ligand's_intrinsic_charge_e": 0.05, "ligand's_Bader_charge_e": 0.16, "electronic_energy_to_part_the_unrelaxed_fragments_kJ_per_mol": 298, "their_relaxation_afterwards_kJ_per_mol": {"the rest": -3, "the ligand": -1}}, "ceilings_on_the_rate": {"method": "A rough ceiling, as no path was searched: the equilibrium constant, times the rate at which the two products would rejoin if every collision of hard spheres 5 Å across did so, and at most kT/h. A barrier to rejoining, a change of spin or the need to line up makes the real rate lower, perhaps by powers of ten. It's the forward rate alone, in the high-pressure limit, so a small molecule at a reactor's pressure can be far slower, and a surface far faster. The rates aren't checked against measurements, and an error of 10 kJ/mol changes one 8-fold at 300 °C. The methods share their entropies, whose error can be tenfold too, and isn't in the spread.", "200 °C": {"log10_of_the_rate_per_s": {"ωB97M-V": -12.8, "PBE0-D3(BJ)": -12.2, "r²SCAN-D4": -10.7, "ωB97M(2)": -13.4, "CCSD(T)": -12.9}, "spread_across_methods_in_powers_of_ten": 2.7, "in_ωB97M-V": {"set_by": "the products' parting", "ΔH_kJ_per_mol": 289, "log10_of_the_prefactor_of_exp(−ΔH/RT)_per_s": 19.0}}, "300 °C": {"log10_of_the_rate_per_s": {"ωB97M-V": -7.2, "PBE0-D3(BJ)": -6.8, "r²SCAN-D4": -5.5, "ωB97M(2)": -7.8, "CCSD(T)": -7.3}, "spread_across_methods_in_powers_of_ten": 2.2, "in_ωB97M-V": {"set_by": "the products' parting", "ΔH_kJ_per_mol": 287, "log10_of_the_prefactor_of_exp(−ΔH/RT)_per_s": 19.0}}, "400 °C": {"log10_of_the_rate_per_s": {"ωB97M-V": -3.3, "PBE0-D3(BJ)": -2.9, "r²SCAN-D4": -1.9, "ωB97M(2)": -3.8, "CCSD(T)": -3.4}, "spread_across_methods_in_powers_of_ten": 1.9, "in_ωB97M-V": {"set_by": "the products' parting", "ΔH_kJ_per_mol": 286, "log10_of_the_prefactor_of_exp(−ΔH/RT)_per_s": 18.9}}}, "species": [{"species": "Ge(SiH3)4", "name": "tetrakis(silyl)germane", "formula": "H12GeSi4", "spin": "singlet", "starts_relaxed": {"by the learned potential": 16, "by DFT, until clearly higher": 1}, "in_PBE0-D3(BJ)": {"bonds_to_the_centre": [{"ligand": "SiH3", "count": 4, "distances_Å": {"Ge–Si": 2.371}, "bond_order": 0.98, "relaxed_force_constant_N_per_m": 154, "ligand's_intrinsic_charge_e": 0.05}], "angles_degrees": {"Si–Ge–Si": [109]}, "centre's_charge_e": {"intrinsic": -0.2, "Bader": -0.66}, "dipole_moment_D": 0.0, "highest_filled_level_eV": -7.87, "orbital_gap_eV": 7.4, "zero_point_energy_kJ_per_mol": 261.4, "entropy_at_298_K_J_per_mol_K": 455, "strongest_harmonic_infrared_bands_[cm⁻¹,km/mol]": [[851, 1411], [941, 258], [2202, 272], [2221, 613]], "atoms_Å": "Ge 0.000 0.000 0.000; Si -0.537 -2.268 0.437; H 0.174 -3.155 -0.521; H -2.001 -2.484 0.293; H -0.132 -2.635 1.819; Si -1.184 1.397 1.505; H -0.869 2.825 1.236; H -0.802 1.079 2.906; H -2.647 1.191 1.348; Si 2.330 0.329 0.283; H 3.087 -0.545 -0.651; H 2.727 -0.002 1.677; H 2.686 1.746 0.007; Si -0.610 0.543 -2.226; H 0.139 -0.312 -3.184; H -0.297 1.968 -2.510; H -2.066 0.323 -2.425"}}, {"species": "Ge(SiH3)3", "name": "tris(silyl)germanium", "formula": "H9GeSi3", "spin": "doublet", "⟨S²⟩_in_ωB97M-V": 0.753, "starts_relaxed": {"by the learned potential": 16, "by DFT, until clearly higher": 1}, "in_PBE0-D3(BJ)": {"bonds_to_the_centre": [{"ligand": "SiH3", "count": 3, "distances_Å": {"Ge–Si": 2.362}, "bond_order": 1.0, "relaxed_force_constant_N_per_m": 153, "ligand's_intrinsic_charge_e": 0.05}], "angles_degrees": {"Si–Ge–Si": [116]}, "centre's_charge_e": {"intrinsic": -0.15, "Bader": -0.65}, "centre's_intrinsic_spin_population": 0.91, "dipole_moment_D": 0.05, "highest_filled_level_eV": -5.94, "orbital_gap_eV": 2.91, "zero_point_energy_kJ_per_mol": 194.7, "entropy_at_298_K_J_per_mol_K": 414, "strongest_harmonic_infrared_bands_[cm⁻¹,km/mol]": [[847, 1117], [936, 201], [2194, 243], [2214, 196], [2223, 248]], "atoms_Å": "Ge 0.000 0.000 0.000; Si -1.232 -1.116 -1.678; H -0.847 -2.550 -1.707; H -0.982 -0.533 -3.025; H -2.683 -1.005 -1.377; Si -0.737 2.182 0.528; H -0.444 3.140 -0.573; H -0.047 2.649 1.758; H -2.204 2.168 0.765; Si 2.343 -0.298 -0.082; H 2.946 0.410 -1.245; H 2.652 -1.746 -0.199; H 2.954 0.234 1.163"}}, {"species": "SiH3", "name": "silyl radical", "formula": "H3Si", "smiles": "[SiH3]", "spin": "doublet", "⟨S²⟩_in_ωB97M-V": 0.751}], "run_times": ["search over shapes, conformers and spins, with the learned potential OrbMol-v2, 3 runs (4 to 17 atoms): 11 to 75 s each on 4 vCPUs (AMD EPYC).", "PBE0-D3(BJ) relaxations and vibrations, in the DFT code (17 atoms): 219 s on 8 vCPUs (AMD EPYC).", "single points in four functionals, with PBE0's charges and bond orders, in the DFT code (17 atoms): 78 s on 8 vCPUs (AMD EPYC).", "PBE0-D3(BJ) relaxations and vibrations, in the DFT code, 2 runs (4 to 13 atoms): 9 to 219 s each on 4 vCPUs (AMD EPYC).", "single points in four functionals, with PBE0's charges and bond orders, in the DFT code, 2 runs (4 to 13 atoms): 11 to 81 s each on 4 vCPUs (AMD EPYC).", "CCSD(T) in a triple-zeta basis, and MP2 in a quadruple-zeta one, in the DFT code, 2 runs (13 to 17 atoms): 193 to 202 s each on 16 vCPUs (AMD EPYC).", "CCSD(T) in a triple-zeta basis, and MP2 in a quadruple-zeta one, in the DFT code (4 atoms): 4 s on 4 vCPUs (AMD EPYC).", "PBE0-D3(BJ) single points of the two unrelaxed fragments, in the DFT code (13 atoms): 9 s on 4 vCPUs (AMD EPYC)."]}